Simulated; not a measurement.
{"formula": "Mg2GeO4", "space_group": "Pnma", "property": "Raman spectrum", "method": {"name": "harmonic modes at Γ, from force constants, Born charges and Raman tensors by perturbation theory in r²SCAN, with Placzek's formula for a powder's areas at 532 nm and 300 K, off resonance", "program": "The DFT code, with our own scripts for the modes, their symmetries and their areas", "known_error": "In our tests on 40 insulators, half of 110 measured Raman lines were met within 1.4%, and nine in ten within 7%; the line of largest area was the one that is measured strongest in 8 of 10 crystals (whose spectra we took from memory), and no efficiency was set against a measured one."}, "notes": ["Strongest means of largest area. Widths aren't calculated, and a narrow line may stand taller.", "Only a few kinds of bond are examined in naming a mode's motion, so it may also stretch others.", "The remaining notes are on the crystal's structure and ground state.", "A real form can lie above another if it is made at high pressure or temperature. DFT can also misrank two forms, as r²SCAN puts rutile above anatase, and hcp Co above bcc.", "The gap in r²SCAN is typically 20 to 30% too narrow, by our tests."], "values": {"lines_allowed_by_symmetry": 36, "strongest_line_cm-1": 756, "strongest_line_percent_of_area": 62, "strongest_line_efficiency_1e-9_per_cm_per_sr": 130, "total_efficiency_1e-9_per_cm_per_sr": 200, "lines": [{"frequency_cm-1": 137, "symmetry": "B1g", "area_percent_of_strongest": "<1", "kinetic_energy_and_motion": "Ge 56%, O 28%, Mg 16%; shifts GeO₄ groups"}, {"frequency_cm-1": 146, "symmetry": "B3g", "area_percent_of_strongest": "<1", "kinetic_energy_and_motion": "Ge 49%, O 28%, Mg 24%; shifts GeO₄ groups"}, {"frequency_cm-1": 150, "symmetry": "Ag", "area_percent_of_strongest": 1, "kinetic_energy_and_motion": "Ge 60%, O 28%; shifts GeO₄ groups"}, {"frequency_cm-1": 166, "symmetry": "B2g", "area_percent_of_strongest": "<1", "kinetic_energy_and_motion": "Ge 72%, O 23%; shifts GeO₄ groups"}, {"frequency_cm-1": 166, "symmetry": "Ag", "area_percent_of_strongest": 1, "kinetic_energy_and_motion": "Ge 50%, O 30%, Mg 20%; shifts GeO₄ groups"}, {"frequency_cm-1": 205, "symmetry": "B2g", "area_percent_of_strongest": "<1", "kinetic_energy_and_motion": "Ge 57%, O 27%, Mg 16%; shifts GeO₄ groups"}, {"frequency_cm-1": 208, "symmetry": "B3g", "area_percent_of_strongest": "<1", "kinetic_energy_and_motion": "O 89%; turns GeO₄ groups"}, {"frequency_cm-1": 233, "symmetry": "B1g", "area_percent_of_strongest": "<1", "kinetic_energy_and_motion": "O 80%; turns GeO₄ groups"}, {"frequency_cm-1": 278, "symmetry": "B2g", "area_percent_of_strongest": "<1", "kinetic_energy_and_motion": "Mg 48%, O 41%; stretches Mg–O"}, {"frequency_cm-1": 279, "symmetry": "Ag", "area_percent_of_strongest": 2, "kinetic_energy_and_motion": "Mg 45%, O 30%, Ge 25%"}, {"frequency_cm-1": 279, "symmetry": "B3g", "area_percent_of_strongest": "<1", "kinetic_energy_and_motion": "Mg 69%, O 16%, Ge 15%; stretches Mg–O"}, {"frequency_cm-1": 297, "symmetry": "Ag", "area_percent_of_strongest": "<1", "kinetic_energy_and_motion": "Mg 50%, O 50%"}, {"frequency_cm-1": 310, "symmetry": "B1g", "area_percent_of_strongest": "<1", "kinetic_energy_and_motion": "Mg 49%, O 48%"}, {"frequency_cm-1": 329, "symmetry": "B2g", "area_percent_of_strongest": "<1", "kinetic_energy_and_motion": "Mg 62%, O 31%"}, {"frequency_cm-1": 342, "symmetry": "Ag", "area_percent_of_strongest": 1, "kinetic_energy_and_motion": "O 52%, Mg 43%; stretches Mg–O"}, {"frequency_cm-1": 351, "symmetry": "B3g", "area_percent_of_strongest": "<1", "kinetic_energy_and_motion": "O 96%"}, {"frequency_cm-1": 352, "symmetry": "B2g", "area_percent_of_strongest": "<1", "kinetic_energy_and_motion": "O 92%; turns GeO₄ groups"}, {"frequency_cm-1": 357, "symmetry": "B1g", "area_percent_of_strongest": 2, "kinetic_energy_and_motion": "O 87%"}, {"frequency_cm-1": 390, "symmetry": "B1g", "area_percent_of_strongest": "<1", "kinetic_energy_and_motion": "O 90%; bends GeO₄ groups"}, {"frequency_cm-1": 400, "symmetry": "Ag", "area_percent_of_strongest": 2, "kinetic_energy_and_motion": "O 70%, Mg 27%; stretches Mg–O"}, {"frequency_cm-1": 418, "symmetry": "B2g", "area_percent_of_strongest": "<1", "kinetic_energy_and_motion": "O 73%, Mg 26%; stretches Mg–O"}, {"frequency_cm-1": 419, "symmetry": "B3g", "area_percent_of_strongest": "<1", "kinetic_energy_and_motion": "O 95%; stretches Mg–O"}, {"frequency_cm-1": 450, "symmetry": "Ag", "area_percent_of_strongest": 2, "kinetic_energy_and_motion": "O 91%; bends GeO₄ groups"}, {"frequency_cm-1": 496, "symmetry": "Ag", "area_percent_of_strongest": 8, "kinetic_energy_and_motion": "O 80%, Ge 18%; bends GeO₄ groups"}, {"frequency_cm-1": 501, "symmetry": "B3g", "area_percent_of_strongest": "<1", "kinetic_energy_and_motion": "O 92%; bends GeO₄ groups"}, {"frequency_cm-1": 502, "symmetry": "B2g", "area_percent_of_strongest": "<1", "kinetic_energy_and_motion": "O 83%; bends GeO₄ groups"}, {"frequency_cm-1": 515, "symmetry": "B1g", "area_percent_of_strongest": 1, "kinetic_energy_and_motion": "O 86%; bends GeO₄ groups"}, {"frequency_cm-1": 540, "symmetry": "B2g", "area_percent_of_strongest": "<1", "kinetic_energy_and_motion": "O 62%, Mg 26%; bends GeO₄ groups"}, {"frequency_cm-1": 674, "symmetry": "Ag", "area_percent_of_strongest": 5, "kinetic_energy_and_motion": "O 86%; stretches Ge–O antisymmetrically"}, {"frequency_cm-1": 682, "symmetry": "B2g", "area_percent_of_strongest": 4, "kinetic_energy_and_motion": "O 85%; stretches Ge–O antisymmetrically"}, {"frequency_cm-1": 702, "symmetry": "B3g", "area_percent_of_strongest": 6, "kinetic_energy_and_motion": "O 83%, Ge 16%; stretches Ge–O antisymmetrically"}, {"frequency_cm-1": 724, "symmetry": "B1g", "area_percent_of_strongest": 5, "kinetic_energy_and_motion": "O 80%, Ge 19%; stretches Ge–O antisymmetrically"}, {"frequency_cm-1": 756, "symmetry": "Ag", "area_percent_of_strongest": 100, "kinetic_energy_and_motion": "O 99%; stretches Ge–O symmetrically"}, {"frequency_cm-1": 767, "symmetry": "B2g", "area_percent_of_strongest": "<1", "kinetic_energy_and_motion": "O 98%; stretches Ge–O symmetrically"}, {"frequency_cm-1": 794, "symmetry": "Ag", "area_percent_of_strongest": 14, "kinetic_energy_and_motion": "O 85%; stretches Ge–O antisymmetrically"}, {"frequency_cm-1": 802, "symmetry": "B2g", "area_percent_of_strongest": "<1", "kinetic_energy_and_motion": "O 84%, Ge 15%; stretches Ge–O antisymmetrically"}], "optical_modes_by_where_symmetry_allows_them": {"Raman": "11Ag + 7B1g + 11B2g + 7B3g", "infrared": "13B1u + 9B2u + 13B3u", "neither Raman nor infrared": "10Au"}, "mean_electronic_permittivity": 3.0}, "structure": {"cell": {"a": 10.292, "b": 6.023, "c": 4.913}, "sites": [["Mg", "4a", 0, 0, 0], ["Mg", "4c", 0.2243, 0.25, 0.4928], ["Ge", "4c", 0.4053, 0.25, 0.9356], ["O", "4c", 0.06, 0.25, 0.7292], ["O", "4c", 0.4082, 0.25, 0.2883], ["O", "8d", 0.1647, 0.521, 0.2661]], "relaxed_in": "r²SCAN", "starting_structure": "a calculated one from the Materials Project"}, "ground_state": {"method": "r²SCAN", "program": "dft", "energy_above_hull_meV_per_atom": 18, "magnetic_order": "none"}, "notes_on_the_results": {"notes": ["In the vibration at 756 cm⁻¹, with the largest move of an atom taken as 0.1 Å, the first-order changes of length include +0.07 to +0.10 Å for Ge–O (1.73 to 1.79 Å long, and changing most at 1.76) and −0.06 to +0.01 Å for Mg–O (2.05 to 2.24 Å long, and changing most at 2.07).", "For the three strongest lines, the sites with at least 15% of the kinetic energy are: O3 (63%), O2 (19%) and O1 (17%) in the Ag line at 756 cm⁻¹; O2 (68%) in the Ag line at 794 cm⁻¹; O1 (53%), O3 (26%) and Ge (18%) in the Ag line at 496 cm⁻¹. An element's sites are numbered in the structure's order.", "A separate calculation of its harmonic spectrum, by frozen waves, found no imaginary mode at its own wavevectors.", "The remaining notes are on the crystal's structure and ground state.", "The crystal lies 18 meV per atom above another structure of this formula, a measured one (COD 9010486) in space group Fd-3m."]}, "run_times": {"this_property": ["r²SCAN DFPT Γ-point phonons, permittivity and Born charges with their ground state (28 atoms, 36 k-points, further k-points of its own for the field's response): 74 s on 16 vCPUs (AMD EPYC).", "r²SCAN DFPT Raman tensors and χ⁽²⁾ with their ground state (28 atoms, 24 k-points, 60-point k-mesh for the density and further k-points of its own for the field's response): 93 s on 16 vCPUs (AMD EPYC).", "Together these used 45 vCPU-minutes."]}}